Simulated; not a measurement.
{"formula": "LiIn(IO3)4", "space_group": "P-1", "property": "Seebeck coefficient against doping and temperature", "of": {"carriers": "holes"}, "method": {"name": "Boltzmann equation at a constant relaxation time, on r²SCAN's bands with spin–orbit coupling and without rVV10", "program": "The DFT code and BoltzTraP2 26.3.1", "known_error": "In our only tests with gaps over 1 eV in r²SCAN, on three oxides and TiCoSb, whose gaps reach 2.2 eV, it fell short of all 14 measured coefficients, typically by a third. Our checks add no k-points between the lines that a note describes, so a value can occasionally be off by several times what they show, above all where many bands cross near an edge, as in a supercell."}, "notes": ["Each mass is that of one parabolic band with as many holes and the same conductivity or Seebeck coefficient.", "The values without an axis are for grains of all orientations side by side. In so low a symmetry the axes are the conductivity's principal ones, which are found anew at each doping and temperature.", "While one sign of carrier conducts, the coefficient depends on how the relaxation time changes with energy, and not on its length. The second set of values has scattering in proportion to the density of states, which in doped crystals missed measurements by more, nearly always falling short, and sometimes had the wrong sign.", "Doping only moves the Fermi level in the static crystal's bands, which is crude at 10²¹ per cm³. Phonon drag and polarons are left out, and whether the crystal can be so doped or so heated isn't calculated.", "The remaining notes are on the crystal's structure and ground state.", "The gap in r²SCAN+rVV10 is typically 20 to 30% too narrow, by our tests."], "caution": "Some of these results are doubtful; see the notes after them.", "values": {"net_doping_per_cm3": [1e+18, 1e+19, 1e+20, 1e+21], "seebeck_coefficient_microvolt_per_K": {"300 K": [685, 486, 291, 109], "600 K": [759, 560, 363, 170], "900 K": [804, 605, 407, 213]}, "seebeck_coefficient_with_scattering_by_density_of_states_microvolt_per_K": {"300 K": [633, 435, 241, 87], "600 K": [725, 527, 330, 143], "900 K": [772, 573, 375, 182]}, "seebeck_coefficient_by_axis_microvolt_per_K": {"best conducting": {"300 K": [690, 492, 297, 115], "600 K": [750, 551, 353, 153], "900 K": [778, 580, 381, 181]}, "second": {"300 K": [670, 472, 274, 83], "600 K": [762, 564, 368, 198], "900 K": [851, 653, 456, 274]}, "third": {"300 K": [678, 480, 284, 114], "600 K": [804, 606, 409, 219], "900 K": [841, 642, 444, 244]}}, "conductivity_over_relaxation_time_1e18_per_ohm_m_s": {"300 K": [0.0053, 0.053, 0.52, 4.1], "600 K": [0.0037, 0.037, 0.36, 3.2], "900 K": [0.0029, 0.029, 0.29, 2.6]}, "conductivity_over_relaxation_time_by_axis_1e18_per_ohm_m_s": {"best conducting": {"300 K": [0.011, 0.11, 1.1, 8.8], "600 K": [0.0075, 0.075, 0.74, 6.5], "900 K": [0.0054, 0.054, 0.54, 4.8]}, "second": {"300 K": [0.0034, 0.034, 0.33, 2.2], "600 K": [0.0021, 0.021, 0.21, 1.8], "900 K": [0.0019, 0.019, 0.19, 1.9]}, "third": {"300 K": [0.0018, 0.018, 0.17, 1.2], "600 K": [0.0014, 0.014, 0.14, 1.3], "900 K": [0.0014, 0.014, 0.13, 1.3]}}, "fermi_level_below_the_valence_band_top_eV": {"300 K": [-0.15, -0.09, -0.03, 0.05], "600 K": [-0.35, -0.24, -0.11, 0.02], "900 K": [-0.58, -0.4, -0.22, -0.03]}, "conductivity_mass_in_electron_masses": {"300 K": [5.3, 5.3, 5.4, 6.9], "600 K": [7.7, 7.7, 7.8, 8.9], "900 K": [9.8, 9.8, 9.9, 11]}, "seebeck_mass_in_electron_masses": {"300 K": [4.4, 4.4, 4.4, 4.0], "600 K": [3.9, 3.9, 3.9, 3.7], "900 K": [3.7, 3.7, 3.7, 3.6]}, "highest_power_factor_over_relaxation_time_1e10_W_per_m_K2_s": {"300 K": 6.0, "600 K": 9.2, "900 K": 12}, "doping_at_that_power_factor_per_cm3": {"300 K": 4e+20, "600 K": 9e+20, "900 K": 1e+21}, "seebeck_coefficient_at_that_power_factor_microvolt_per_K": {"300 K": 176, "600 K": 182, "900 K": 213}, "gap_of_these_bands_eV": 3.71}, "structure": {"cell": {"a": 4.829, "b": 6.463, "c": 8.531, "alpha": 85.91, "beta": 89.75, "gamma": 88.94}, "sites": [["Li", "1a", 0, 0, 0], ["In", "1c", 0, 0.5, 0], ["I", "2i", 0.013, 0.7988, 0.6577], ["I", "2i", 0.4913, 0.7227, 0.2625], ["O", "2i", 0.1436, 0.7661, 0.8626], ["O", "2i", 0.2097, 0.0327, 0.6043], ["O", "2i", 0.2441, 0.6144, 0.5727], ["O", "2i", 0.2536, 0.2665, 0.8962], ["O", "2i", 0.2827, 0.5123, 0.1913], ["O", "2i", 0.2788, 0.9384, 0.1878]], "relaxed_in": "r²SCAN+rVV10", "starting_structure": "a calculated one from the Materials Project"}, "ground_state": {"method": "r²SCAN+rVV10", "program": "dft", "energy_above_hull_meV_per_atom": 0, "magnetic_order": "none"}, "notes_on_the_results": {"notes": ["The holes are so heavy that they may hop rather than move in bands, which the calculation assumes.", "The bands have a gap of 3.71 eV, against a gap of 3.78 eV without spin–orbit coupling.", "Within 0.3 eV of their top, the valence bands have maxima at the zone-boundary point k = (0.5, 0.5, 0) (one valley), at a point near k = (0.21, −0.4, 0) (2 valleys, 0.22 eV lower) and at a point near k = (−0.42, 0.22, 0.35) (2 valleys, 0.23 eV lower). Here k is in the reciprocal axes of the conventional cell. Valleys with a barrier of under 15 meV between them count as one. Where two bands cross, the interpolation can make the crossing look like a valley.", "The sums count the calculated bands' states within 1.2 eV of the band edges, with BoltzTraP2's limit on the Fermi function's argument (fd._FD_XMAX) set to 60. For the second set, our script finds the mean squared velocity at each energy in bins of 0.005 meV, on up to eight randomly shifted k-meshes.", "BoltzTraP2 interpolated the bands from 808 k-points that symmetry leaves distinct, and misses further points near the edges by about 1 meV. The crystal's lattice planes lie up to 8.5 Å apart, so each k-point near a band edge was put on a line of 12 across the zone, at right angles to those planes. As a check, the sums were repeated with lines of half as many, and with a Fourier series that is smoother from one line to the next, each time with other random shifts. That changes the given tables of Seebeck coefficients and conductivities by 1% or less, with a coefficient's size taken as at least 86 μV/K and at most 500.", "The highest power factor is sought among the dopings of 10¹⁷ to 10²¹ per cm³ that give the coefficient the carriers' own sign, and leave the Fermi level within 0.5 eV of the gap. At 900 K it is still rising at one of those limits."]}, "run_times": {"this_property": ["r²SCAN single point (18 atoms, 36 k-points): 12 s on 4 vCPUs (AMD EPYC).", "r²SCAN single point (18 atoms, 144 k-points): 18 s on 16 vCPUs (AMD EPYC).", "r²SCAN single point with band energies, 2 runs (18 atoms, 36 k-points): 7 s (bands at 39 k-points) and 9 s (bands at 156 k-points) on 16 vCPUs (AMD EPYC).", "r²SCAN single point with band energies, 2 runs (18 atoms, 36 k-points, bands at 15 k-points): 15 to 19 s each on 4 vCPUs (AMD EPYC).", "r²SCAN+SOC single point with band energies, 2 runs (18 atoms, 36 k-points): 45 s (bands at 74 k-points) and 67 s (bands at 173 k-points) on 16 vCPUs (AMD EPYC).", "r²SCAN+SOC single point with band energies, 3 runs (18 atoms, 36 k-points, bands at 197 k-points): 68 s to 1.7 min each on 16 vCPUs (Intel Xeon), summing to 4.3 min.", "BoltzTraP2, band interpolation and Boltzmann transport, 3 runs (18 atoms, 16 bands): from 26 s (406 irreducible k-points) to 38 s (808 irreducible k-points) on 4 vCPUs (Intel Xeon), summing to 1.7 min.", "BoltzTraP2, band interpolation and search for valleys (18 atoms, 16 bands, 223 irreducible k-points): 2 s on 4 vCPUs (AMD EPYC).", "Together these used 2.0 vCPU-hours."]}}